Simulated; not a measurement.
{"material": "amorphous SiO₂/largely crystalline HfO₂ with an oxide layer of 50% La and 50% Pa", "family": "dipole layers between amorphous silica and largely crystalline hafnia", "design": {"dopant": "La", "codopant": "Pa", "share": 50}, "added_cations_1e14_per_cm2": {"La": 3.63, "Pa": 3.63}, "method": "Learned potentials made this structure. NEP89 quenched the two films, and PET-MAD relaxed them, and then, with every mass set to 25 u, melted the middle of the stack at 5000 K, held it at 3200 K for 4.5 ps, cooled it to 1400 K in 9 ps and then to 100 K, and relaxed it. r²SCAN at 500 eV (PAW, Γ point, dipole correction) then relaxed it for up to 12 steps, towards 0.12 eV/Å. Atoms tagged 0 stayed where the potentials put them, and those tagged 2 moved as one body. The undoped stacks' and crystalline oxides' values were calculated beforehand in the DFT code, with the same PAW files. A threshold shift is the vacuum step of a blank, which is the same stack with a layer of HfO₂, less this stack's.", "check_against_measurements": "This method missed its check: for six elements, differences between mean shifts were 0.32 V off, where 0.25 was allowed and predicting no change gives 0.44. That supports a large change's direction, and not its size. The other quantities are unchecked. No measured shift was compared for Pa.", "limits": "There is no silicon channel, gate metal or fixed charge, and the layer was put at the interface by hand. The potentials have no explicit long-range electrostatics. PET-MAD's energies favour large dipoles more than r²SCAN's do, so it probably exaggerates differences between layers. The slab's free faces can set its gap. The melt's height is fixed by an assumed volume for each oxide, which the added thickness mostly repeats.", "note": "This is one small glass. Its step scatters from glass to glass by 0.6 to 1.2 V, depending on the layer, so only the mean of many is a prediction. A state's shares are as the DFT code divides it among the atoms, and another division would give other shares.", "zero_of_the_shifts": "The blank only adds HfO₂ to HfO₂, which should shift nothing, yet its vacuum step lies 0.26 ± 0.05 V from that of the stack with no layer, for an unknown cause. So the zero of these shifts is unsure by about that much, and those from the blank were mostly more negative than the measured ones.", "threshold_shift_of_all_cells_V": {"mean": -0.387, "standard_error": 0.07, "cells": 128, "mean_from_the_stack_with_no_layer": -0.122}, "r2SCAN": {"vacuum_step_hafnia_less_silica_eV": -1.786, "slab_gap_eV": 2.951, "highest_filled_state_shares": {"Si": 0.02, "O": 0.93, "Hf": 0.0, "La": 0.02, "Pa": 0.03}, "lowest_empty_state_shares": {"Si": 0.0, "O": 0.09, "Hf": 0.01, "La": 0.0, "Pa": 0.9}, "threshold_shift_V": -0.054, "largest_force_left_eV_per_angstrom": 0.101, "dopants": {"La": {"effective_coordination_number": 5.2, "oxygen_bond_angstrom": 2.427, "share_of_its_oxygens_on_Si": 0.55, "share_of_its_oxygens_on_Hf": 0.36}, "Pa": {"effective_coordination_number": 4.82, "oxygen_bond_angstrom": 2.164, "share_of_its_oxygens_on_Si": 0.3, "share_of_its_oxygens_on_Hf": 0.55}}, "Si_O_Si_bridges": 39, "oxygens_on_one_Si": 18, "O_O_bonds": 0}, "structure_from_the_learned_potentials": {"cell_angstrom": [10.5, 10.5, 30.0], "elements": "Si O O O O Si Si O O O Si O Si O O Si Si O Si Si O O O O O O O Si O O Si O O O O O O O Si O Si Si O O Si O Si O O O O Si O O O O Si O O O Si O O Si O O Si O O Si Si Si O O O O Hf O O Hf Hf O O O O O Hf O O O O O Hf O O O Hf O O O O O O Hf O O Hf Hf Hf O O O O O Hf O O Hf Hf Hf O O Hf O O Hf O O O O Hf Hf O O Hf O Hf O Hf Hf O Hf Hf O O O O La O Pa O La La Pa O O La O Pa O O Pa O O O O O O", "tags": "111110100100100011010101010011010011110010011010100100100001111001011011112111211211121112121122212211112122121221111112222221212122112222122222111111111111111111111111", "positions_angstrom": [[7.845, 2.169, 13.887], [10.298, 6.047, 11.41], [2.786, 9.55, 11.749], [8.543, 0.899, 10.891], [1.03, 10.324, 14.748], [1.683, 9.349, 6.06], [10.083, 7.43, 10.491], [3.358, 4.165, 8.655], [4.925, 0.256, 5.817], [0.605, 5.088, 14.183], [9.61, 0.079, 6.244], [5.833, 0.377, 8.284], [4.19, 8.972, 16.839], [0.012, 7.313, 8.936], [5.95, 8.423, 5.488], [5.747, 9.278, 8.554], [8.374, 2.306, 10.16], [3.758, 2.85, 16.501], [7.364, 8.308, 6.332], [7.567, 6.42, 10.052], [2.105, 6.207, 7.903], [1.4, 4.863, 9.986], [8.967, 1.576, 6.066], [0.308, 8.536, 11.436], [4.511, 8.769, 7.608], [5.315, 8.872, 10.078], [7.072, 8.589, 7.915], [4.584, 9.181, 6.014], [6.002, 6.518, 9.788], [8.204, 3.547, 13.057], [1.116, 0.447, 8.365], [3.631, 7.855, 15.727], [8.209, 4.13, 6.756], [3.106, 8.949, 5.336], [9.443, 8.423, 14.115], [3.316, 5.379, 16.871], [7.738, 5.473, 11.341], [5.663, 4.33, 12.612], [8.014, 2.541, 6.988], [8.266, 6.064, 8.656], [1.297, 9.891, 11.333], [0.682, 6.831, 7.531], [0.907, 7.991, 6.453], [0.753, 3.561, 12.123], [7.123, 4.128, 11.98], [1.533, 2.036, 8.35], [0.348, 0.953, 13.804], [8.243, 2.182, 8.56], [7.401, 2.435, 15.364], [2.145, 10.183, 7.372], [6.48, 2.259, 6.58], [0.18, 4.453, 10.932], [10.131, 0.107, 7.801], [10.202, 5.732, 6.875], [6.992, 3.045, 10.746], [7.892, 6.78, 6.163], [8.597, 5.654, 7.107], [3.987, 2.076, 7.39], [8.492, 9.428, 5.924], [6.734, 1.346, 13.034], [4.499, 4.258, 16.872], [3.481, 6.614, 10.055], [9.519, 3.541, 10.292], [5.31, 1.259, 7.021], [0.48, 10.253, 5.366], [3.542, 2.019, 10.034], [3.064, 2.584, 8.588], [1.181, 10.335, 9.819], [4.902, 7.215, 12.172], [2.675, 5.5, 9.223], [4.845, 7.342, 10.598], [1.381, 3.815, 13.592], [3.93, 5.23, 20.973], [5.63, 5.041, 15.924], [1.995, 9.253, 22.85], [4.19, 2.418, 20.4], [7.074, 9.198, 18.497], [6.825, 2.438, 20.268], [8.994, 9.253, 22.848], [2.134, 6.996, 17.119], [1.975, 9.204, 19.698], [3.746, 8.927, 24.662], [3.503, 10.479, 20.971], [5.482, 9.112, 19.861], [8.25, 7.703, 17.373], [1.991, 1.28, 22.648], [0.43, 7.042, 13.812], [1.411, 5.937, 18.672], [1.639, 3.548, 20.049], [5.494, 4.001, 22.848], [2.175, 0.718, 18.833], [8.995, 4.005, 22.852], [5.469, 7.26, 20.586], [5.54, 9.412, 13.523], [3.744, 1.234, 24.603], [0.243, 6.486, 24.613], [3.746, 10.366, 23.132], [9.479, 2.575, 19.399], [7.245, 6.485, 24.608], [1.996, 4.005, 22.847], [0.168, 5.328, 21.056], [7.569, 7.829, 20.152], [0.063, 0.835, 16.9], [5.517, 0.724, 20.344], [0.247, 3.675, 24.662], [0.654, 7.247, 15.803], [5.494, 7.781, 24.238], [0.244, 10.368, 23.133], [5.597, 3.958, 20.216], [7.243, 3.675, 24.664], [8.471, 4.289, 17.082], [0.244, 8.929, 24.662], [8.992, 1.281, 22.652], [3.252, 7.707, 20.471], [2.075, 6.056, 20.569], [5.499, 3.903, 18.17], [6.902, 5.295, 21.028], [0.088, 4.166, 18.913], [9.303, 6.924, 20.582], [8.994, 7.781, 24.239], [8.996, 6.532, 22.654], [3.746, 6.485, 24.61], [5.494, 2.529, 24.238], [5.492, 1.28, 22.652], [0.244, 1.235, 24.605], [2.299, 1.757, 20.564], [7.243, 8.926, 24.663], [0.435, 0.249, 20.908], [5.492, 6.528, 22.655], [8.11, 10.16, 16.363], [8.994, 2.53, 24.238], [1.994, 7.782, 24.242], [5.686, 6.338, 18.868], [3.249, 8.492, 18.102], [0.245, 5.12, 23.139], [5.495, 9.251, 22.846], [3.745, 5.119, 23.137], [7.245, 1.234, 24.609], [9.046, 0.967, 20.467], [7.245, 5.117, 23.136], [1.993, 6.532, 22.657], [1.995, 2.53, 24.234], [7.246, 10.368, 23.135], [3.744, 3.676, 24.662], [0.975, 3.313, 17.326], [3.591, 10.366, 16.243], [3.504, 1.02, 13.625], [4.304, 5.881, 13.956], [6.192, 0.581, 18.465], [1.974, 1.602, 16.685], [7.306, 0.036, 21.1], [7.926, 1.866, 17.407], [4.468, 2.297, 12.042], [9.852, 9.206, 16.387], [2.975, 4.005, 13.455], [2.275, 7.465, 13.494], [7.758, 9.867, 12.53], [8.802, 10.283, 18.902], [3.569, 9.515, 13.815], [1.011, 2.376, 14.362], [5.742, 8.721, 17.038], [7.279, 5.752, 17.538], [0.658, 0.547, 12.271], [8.457, 7.743, 10.561], [9.084, 5.667, 19.074], [9.203, 1.122, 13.86], [0.587, 7.883, 20.485], [0.822, 8.72, 17.947]]}, "structure_after_r2SCAN": {"cell_angstrom": [10.5, 10.5, 30.0], "elements": "Si O O O O Si Si O O O Si O Si O O Si Si O Si Si O O O O O O O Si O O Si O O O O O O O Si O Si Si O O Si O Si O O O O Si O O O O Si O O O Si O O Si O O Si O O Si Si Si O O O O Hf O O Hf Hf O O O O O Hf O O O O O Hf O O O Hf O O O O O O Hf O O Hf Hf Hf O O O O O Hf O O Hf Hf Hf O O Hf O O Hf O O O O Hf Hf O O Hf O Hf O Hf Hf O Hf Hf O O O O La O Pa O La La Pa O O La O Pa O O Pa O O O O O O", "tags": "111110100100100011010101010011010011110010011010100100100001111001011011112111211211121112121122212211112122121221111112222221212122112222122222111111111111111111111111", "positions_angstrom": [[8.055, 2.224, 13.898], [10.344, 6.036, 11.444], [2.844, 9.427, 11.624], [8.641, 0.901, 10.869], [1.197, 10.258, 14.689], [1.683, 9.349, 6.06], [10.103, 7.407, 10.494], [3.358, 4.165, 8.655], [4.925, 0.256, 5.817], [0.777, 5.033, 14.176], [9.61, 0.079, 6.244], [5.833, 0.377, 8.284], [4.45, 8.969, 16.648], [0.012, 7.313, 8.936], [5.95, 8.423, 5.488], [5.747, 9.278, 8.554], [8.435, 2.303, 10.149], [4.058, 2.837, 16.548], [7.364, 8.308, 6.332], [7.584, 6.426, 10.058], [2.105, 6.207, 7.903], [1.401, 4.872, 9.977], [8.967, 1.576, 6.066], [0.347, 8.509, 11.429], [4.511, 8.769, 7.608], [5.314, 8.866, 10.07], [7.072, 8.589, 7.915], [4.584, 9.181, 6.014], [6.01, 6.508, 9.861], [8.376, 3.593, 13.036], [1.116, 0.447, 8.365], [3.891, 7.859, 15.533], [8.209, 4.13, 6.756], [3.106, 8.949, 5.336], [9.648, 8.364, 14.102], [3.621, 5.397, 16.63], [7.804, 5.474, 11.334], [5.797, 4.311, 12.654], [8.014, 2.541, 6.988], [8.266, 6.064, 8.656], [1.354, 9.841, 11.286], [0.682, 6.831, 7.531], [0.907, 7.991, 6.453], [0.826, 3.526, 12.103], [7.244, 4.121, 11.988], [1.533, 2.036, 8.35], [0.533, 0.919, 13.78], [8.243, 2.182, 8.56], [7.682, 2.534, 15.386], [2.145, 10.183, 7.372], [6.48, 2.259, 6.58], [0.215, 4.435, 10.943], [10.131, 0.107, 7.801], [10.202, 5.732, 6.875], [7.061, 3.032, 10.768], [7.892, 6.78, 6.163], [8.597, 5.654, 7.107], [3.987, 2.076, 7.39], [8.492, 9.428, 5.924], [6.931, 1.399, 13.088], [4.789, 4.263, 16.855], [3.494, 6.6, 10.068], [9.562, 3.54, 10.28], [5.31, 1.259, 7.021], [0.48, 10.253, 5.366], [3.566, 2.022, 10.027], [3.064, 2.584, 8.588], [1.185, 10.301, 9.794], [4.862, 7.279, 12.213], [2.675, 5.5, 9.223], [4.839, 7.354, 10.624], [1.524, 3.768, 13.541], [4.258, 5.092, 20.858], [5.99, 4.934, 15.927], [2.323, 9.133, 22.714], [4.476, 2.242, 20.324], [7.303, 8.999, 18.311], [7.166, 2.287, 20.142], [9.322, 9.133, 22.712], [2.381, 6.988, 17.009], [2.387, 9.087, 19.595], [4.074, 8.807, 24.526], [3.782, 10.327, 20.823], [5.797, 9.006, 19.759], [8.56, 7.578, 17.219], [2.319, 1.161, 22.512], [0.577, 6.977, 13.712], [1.741, 5.816, 18.513], [1.967, 3.472, 19.896], [5.822, 3.882, 22.712], [2.483, 0.641, 18.694], [9.323, 3.885, 22.716], [5.839, 7.133, 20.432], [5.754, 9.484, 13.293], [4.072, 1.114, 24.466], [0.572, 6.366, 24.477], [4.074, 10.246, 22.996], [9.864, 2.409, 19.351], [7.573, 6.365, 24.472], [2.324, 3.885, 22.711], [0.476, 5.23, 20.919], [7.916, 7.76, 20.188], [0.319, 0.728, 16.843], [5.841, 0.563, 20.205], [0.575, 3.555, 24.526], [0.902, 7.221, 15.708], [5.822, 7.661, 24.102], [0.572, 10.248, 22.997], [5.881, 3.74, 20.24], [7.571, 3.556, 24.528], [8.984, 4.082, 17.266], [0.572, 8.809, 24.525], [9.32, 1.162, 22.516], [3.63, 7.525, 20.282], [2.4, 5.893, 20.41], [5.674, 4.109, 18.263], [7.16, 5.206, 20.811], [0.323, 4.077, 18.768], [9.678, 6.914, 20.502], [9.322, 7.662, 24.103], [9.324, 6.413, 22.518], [4.074, 6.365, 24.474], [5.822, 2.41, 24.102], [5.82, 1.16, 22.516], [0.572, 1.115, 24.469], [2.555, 1.662, 20.423], [7.571, 8.806, 24.527], [0.762, 0.119, 20.795], [5.82, 6.408, 22.519], [8.396, 10.046, 16.229], [9.323, 2.41, 24.102], [2.322, 7.662, 24.106], [6.249, 6.687, 18.517], [3.618, 8.435, 17.955], [0.573, 5.0, 23.003], [5.824, 9.132, 22.71], [4.074, 4.999, 23.001], [7.573, 1.114, 24.473], [9.367, 0.772, 20.329], [7.573, 4.997, 23.0], [2.321, 6.413, 22.521], [2.323, 2.41, 24.098], [7.574, 10.248, 22.999], [4.072, 3.556, 24.526], [1.279, 3.217, 17.211], [3.77, 10.341, 16.088], [3.594, 0.87, 13.442], [4.454, 5.772, 14.008], [6.549, 0.456, 18.356], [2.258, 1.524, 16.607], [7.619, -0.089, 20.989], [8.358, 1.679, 17.301], [4.616, 2.26, 11.992], [10.139, 9.12, 16.304], [3.116, 3.952, 13.373], [2.397, 7.424, 13.41], [7.956, 9.888, 12.572], [9.093, 10.064, 18.777], [3.777, 9.378, 13.592], [1.23, 2.327, 14.324], [6.012, 8.835, 16.772], [7.717, 5.606, 17.494], [0.771, 0.507, 12.239], [8.486, 7.739, 10.568], [9.446, 5.705, 18.971], [9.403, 1.168, 13.867], [0.99, 7.786, 20.392], [1.182, 8.602, 17.85]]}, "run_times": ["melt and quench of 2 cells with the learned potential PET-MAD, 64 runs (168 atoms): 1,933 to 6,230 s each on 4 vCPUs (AMD EPYC, Intel Xeon).", "r²SCAN relaxation, 128 runs (168 atoms): 371 to 2,107 s each on 16 vCPUs (AMD EPYC, Intel Xeon).", "HSE06 single point, 4 runs (168 atoms): 621 to 896 s each on 16 vCPUs (AMD EPYC, Intel Xeon)."]}